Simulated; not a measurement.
{"formula": "TaMnRuSi", "space_group": "F-43m", "property": "plasma frequency and Fermi velocity", "method": {"name": "r²SCAN", "program": "The DFT code and BoltzTraP2 26.3.1", "known_error": "In our tests on 28 metals, its plasma frequencies missed the measured ones by 13% in the median and were mostly too high, most of all in the magnets Fe and FeSn, at 1.7 and 2.6 times the measured."}, "caution": "Some of these results are doubtful; see the notes after them.", "structure": {"cell": {"a": 5.964}, "sites": [["Ta", "4a", 0, 0, 0], ["Mn", "4c", 0.25, 0.25, 0.25], ["Ru", "4d", 0.75, 0.75, 0.75], ["Si", "4b", 0.5, 0.5, 0.5]], "relaxed_in": "r²SCAN", "starting_structure": "a calculated one from the Open Quantum Materials Database"}, "values": {"plasma_frequency_eV": null, "rms_fermi_velocity_1e5_m_per_s": null, "resistivity_times_mean_free_path_1e-16_ohm_m2": null}, "ground_state": {"method": "r²SCAN", "program": "dft", "energy_above_hull_meV_per_atom": 83, "magnetic_order": "none"}, "notes_on_the_results": {"notes": ["BoltzTraP2 interpolated the bands from 328 irreducible k-points. The sums over the Fermi surface are at 300 K, without spin–orbit coupling. The plasma frequency is Drude's, unscreened. All electrons are taken to have one mean free path λ, which isn't calculated. Correlations that make electrons heavier are left out. The figures below failed a check, so they are only a guide, and aren't given as values.", "The plasma frequency is 0.30 eV in all directions. The root-mean-square velocity is 2.15 × 10⁵ m/s. On their own k-mesh, these sums have 0.010 states per eV and atom at the Fermi level.", "The resistivity times λ is 1300 × 10⁻¹⁶ Ω m² in all directions. A product of over 999 isn't given as a value, since it is only rough, and the k-mesh's noise can make it far too low.", "With under 0.02 states per eV and atom at the Fermi level the sums are unsure, since the k-meshes may miss or misjudge such small pockets of carriers. The valence and conduction bands overlap by next to nothing, if at all, so the number of carriers depends strongly on the temperature.", "The remaining notes are on the crystal's structure and ground state.", "The ground state's bands, in r²SCAN, touch or overlap only slightly, and that functional can close a real gap."]}, "run_times": {"this_property": ["r²SCAN single point with band energies, 5 runs (4 atoms, 1,024 k-points): from 7 s (bands at 56 k-points) to 16 s (bands at 320 k-points) on 4 vCPUs (AMD EPYC), summing to 56 s.", "BoltzTraP2, band interpolation and Boltzmann transport, 3 runs (4 atoms, 4 bands): from 7 s (56 irreducible k-points) to 9 s (328 irreducible k-points) on 4 vCPUs (AMD EPYC), summing to 23 s.", "Together these used 5.3 vCPU-minutes."]}}